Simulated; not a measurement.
{"formula": "LiCrS2", "space_group": "P-3m1", "property": "altermagnetism and spin splitting", "method": {"name": "r²SCAN", "program": "dft", "known_error": "Its classing of a given order agreed with a second analysis for all 137 antiferromagnets in our tests, so it is as sure as the calculated order and structure."}, "notes": ["These values belong to the calculated collinear order, which may well not be the real one, and another order would have others.", "The remaining notes are on the crystal's structure and ground state.", "r²SCAN can choose the wrong magnetic order, or give one to a crystal that really has none."], "caution": "The crystal's structure or ground state is in some doubt; see the notes after the results.", "values": {"is_altermagnet": false, "largest_spin_moment_within_a_sphere_μB": 2.72}, "measured": ["Measured: ordered moment 2.26 μB (for Cr, powder neutron diffraction).", "Measured: ordered moment 2.26 μB (powder, for Cr, neutron diffraction)."], "structure": {"cell": {"a": 3.479, "c": 6.01}, "sites": [["Li", "1a", 0, 0, 0], ["Cr", "1b", 0, 0, 0.5], ["S", "2d", "1/3", "2/3", 0.2762]], "relaxed_in": "r²SCAN", "starting_structure": "a measured one from the Crystallography Open Database"}, "ground_state": {"method": "r²SCAN", "program": "dft", "energy_above_hull_meV_per_atom": 0, "magnetic_order": "antiferromagnetic"}, "notes_on_the_results": {"notes": ["In the calculated order, spins are opposed in 1/3 of the Cr–Cr pairs at 3.48 Å. The real crystal's pattern can be another.", "It isn't an altermagnet, since a translation takes one spin's atoms to the other's, which makes the two spins' bands the same at every k-point. None of the orders that were searched is one.", "The remaining notes are on the crystal's structure and ground state.", "In its magnetic order, a distortion strains the crystal by up to 0.5% and shifts atoms by up to 0.03 Å, which is averaged out in the structure that is given.", "Without a U, the gap in r²SCAN of a compound with moments on an open d shell can be several times too narrow."]}}